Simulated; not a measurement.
{"formula": "CoPt8", "space_group": "I4/mmm", "property": "phonon spectrum", "method": {"name": "harmonic phonons by finite displacements in r²SCAN", "program": "The DFT code for the forces and phonopy 4.13 for the interpolation, with our own scripts for the force constants and sums", "known_error": "In our tests on crystals that r²SCAN makes magnetic metals, the highest optical frequency at Γ, without any longitudinal shift, was typically 4% from the measured one and at worst 19% (12 crystals), but it gave a stable ferromagnet (hcp Co) a large imaginary mode in two programs."}, "notes": ["The force constants are from frozen waves at 8 distinct wavevectors, on a superlattice that is at least 16 Å across.", "The electrons are smeared by 0.15 eV, which weakens any anomaly that comes from the Fermi surface.", "The sums over the modes are given whether or not the crystal survives to each temperature, and leave out anharmonicity, thermal expansion, the electrons' part and the spins' part.", "The k-points can move a metal's low modes far: in our tests a denser mesh raised one by half in one metal, and made a large imaginary one real in another.", "An instability that the Fermi surface causes between the calculated wavevectors could be missed, as could a weak one to a uniform strain.", "The Debye temperature is that of a Debye spectrum with the same mean frequency, and can lie far from the usual one, which rests on the sound waves.", "The dispersion's lines are in the reciprocal axes of the conventional cell, and run from Γ up to the wave that doubles the primitive cell. A point with * is interpolated, which is least sure for the lowest branches, and can make a real mode imaginary.", "Wavevectors q are in the reciprocal axes of the conventional cell. After ≡ comes the shortest equivalent one.", "The values leave out spin–orbit coupling.", "The remaining notes are on the crystal's structure and ground state.", "r²SCAN can give a metal moments that are too large, or that the real one lacks, and can choose the wrong order."], "values": {"has_imaginary_modes": false, "highest_frequency_cm-1": 200, "optical_frequencies_at_gamma_cm-1": [93, 95, 97, 97, 98, 105, 105, 105, 123, 126, 126, 132, 149, 153, 154, 154, 161, 164, 164, 164, 175, 176, 188, 188], "frequencies_at_zone_boundary_cm-1": {"q = (1/2, 1/2, 0)": [56, 56, 57, 57, 95, 98, 100, 102, 106, 108, 115, 118, 119, 122, 125, 131, 148, 149, 152, 154, 166, 174, 176, 182, 184, 188, 197], "q = (0, 0, 1) ≡ (1, 0, 0)": [58, 60, 68, 68, 74, 74, 84, 93, 115, 117, 121, 121, 127, 132, 132, 140, 140, 150, 150, 161, 161, 167, 169, 185, 186, 186, 196], "q = (1/2, 0, 1/2)": [77, 78, 82, 87, 87, 88, 89, 98, 100, 105, 107, 110, 117, 119, 123, 141, 142, 144, 153, 158, 167, 179, 180, 183, 184, 193, 200]}, "dispersion_cm-1": {"(ζ, 0, 0)": {"ζ = 0": [0, 0, 0, 93, 95, 97, 97, 98, 105, 105, 105, 123, 126, 126, 133, 149, 153, 154, 154, 161, 163, 163, 164, 175, 176, 188, 188], "ζ = 1/2*": [32, 41, 77, 80, 82, 84, 90, 91, 111, 112, 117, 119, 120, 125, 139, 144, 146, 149, 151, 152, 165, 166, 170, 181, 187, 190, 193], "ζ = 1": [58, 60, 68, 68, 74, 74, 84, 93, 115, 117, 121, 121, 127, 132, 132, 140, 140, 150, 150, 161, 161, 167, 169, 185, 186, 186, 196]}, "(ζ, ζ, 0)": {"ζ = 0": [0, 0, 0, 93, 95, 97, 97, 98, 105, 105, 105, 123, 126, 126, 133, 149, 153, 154, 154, 161, 163, 163, 164, 175, 176, 188, 188], "ζ = 1/4*": [29, 30, 57, 81, 81, 94, 97, 100, 107, 109, 113, 117, 123, 132, 136, 139, 142, 148, 152, 159, 164, 168, 172, 179, 181, 188, 194], "ζ = 1/2": [56, 56, 57, 57, 95, 98, 100, 102, 106, 108, 115, 118, 119, 122, 125, 131, 148, 149, 152, 154, 166, 174, 176, 182, 184, 188, 197]}, "(0, 0, ζ)": {"ζ = 0": [0, 0, 0, 93, 95, 97, 97, 98, 105, 105, 105, 123, 126, 126, 133, 149, 153, 154, 154, 161, 163, 163, 164, 175, 176, 188, 188], "ζ = 1/2*": [78, 78, 79, 87, 87, 90, 93, 95, 98, 100, 100, 114, 114, 122, 131, 134, 147, 150, 150, 158, 165, 178, 178, 185, 185, 192, 194], "ζ = 1": [58, 60, 68, 68, 74, 74, 84, 93, 115, 117, 121, 121, 127, 132, 132, 140, 140, 150, 150, 161, 161, 167, 169, 185, 186, 186, 196]}}, "density_of_states": {"bin_width_cm-1": 10, "percent_of_modes": [0, 0, 0, 1, 1, 2, 3, 5, 7, 9, 8, 10, 7, 5, 9, 5, 4, 7, 11, 5]}, "mean_frequency_cm-1": 128, "mean_frequency_by_element_cm-1": {"Co": 170, "Pt": 123}, "debye_temperature_of_the_mean_frequency_K": 245, "widest_gap_cm-1": 0, "zero_point_energy_meV_per_atom": 23.8, "vibrational_free_energy_meV_per_atom": {"50 K": 23, "100 K": 18, "200 K": -6, "298 K": -41, "600 K": -192, "1000 K": -453}, "vibrational_entropy_J_per_K_mol_atoms": {"50 K": 4.7, "100 K": 14.7, "200 K": 29.5, "298 K": 39.0, "600 K": 56.1, "1000 K": 68.8}, "isochoric_heat_capacity_J_per_K_mol_atoms": {"50 K": 9.8, "100 K": 18.8, "200 K": 23.1, "298 K": 24.1, "600 K": 24.7, "1000 K": 24.9}, "isochoric_specific_heat_at_298_K_J_per_g_K": 0.134, "mean_on_site_force_constant_N_per_m": {"Co": 103, "Pt": 191}, "rms_displacement_along_one_axis_at_298_K_Å": {"Co": 0.077, "Pt": 0.064}, "rms_displacement_along_one_axis_at_0_K_Å": {"Co": 0.042, "Pt": 0.028}, "rms_displacement_by_axis_at_298_K_Å": {"Co": {"c": 0.076, "perpendicular to c": 0.077}, "Pt": {"c": 0.064, "perpendicular to c": 0.065}}}, "structure": {"cell": {"a": 8.303, "c": 3.902}, "sites": [["Co", "2a", 0, 0, 0], ["Pt", "8h", 0.3375, 0.3375, 0], ["Pt", "8i", 0.3289, 0, 0]], "relaxed_in": "r²SCAN", "starting_structure": "a calculated one from the Open Quantum Materials Database"}, "ground_state": {"method": "r²SCAN", "program": "dft", "energy_above_hull_meV_per_atom": 0, "magnetic_order": "ferromagnetic"}, "notes_on_the_results": {"notes": ["The zone's boundary is listed only where a wave doubles the cell. The softest mode there has 100% of its kinetic energy on Pt, and moves the atoms mostly perpendicular to c. Pt moves furthest.", "The spectrum has no gap wider than 6 cm⁻¹.", "The forces are those of its calculated ferromagnetic order at 0 K."]}, "run_times": {"this_property": ["r²SCAN single point (9 atoms, 648 k-points, spin-polarised): 57 s on 4 vCPUs (AMD EPYC).", "r²SCAN single point, 29 runs (spin-polarised): from 81 s (9 atoms, 648 k-points) to 7.9 min (27 atoms, 6×6×6 k-mesh) on 16 vCPUs, summing to 1.9 h.", "r²SCAN single point, 15 runs (54 atoms, 108 k-points, spin-polarised): 5.5 to 12 min each on 32 vCPUs, summing to 1.9 h.", "phonopy, phonon spectrum and thermal properties from given force constants (9 atoms): 1 s on 4 vCPUs (Intel Xeon).", "phonopy, phonon density of states from given force constants (9 atoms): 1 s on 4 vCPUs (Intel Xeon).", "phonopy, phonon dispersion from given force constants (9 atoms): 1 s on 4 vCPUs (Intel Xeon).", "Together these used 91 vCPU-hours."]}}